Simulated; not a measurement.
{"formula": "MgCdTe2", "space_group": "Pmn2_1", "property": "band gap's change with temperature", "method": {"name": "the non-adiabatic theory of Allen, Heine and Cardona, with r²SCAN's electrons and harmonic phonons from displaced atoms in a supercell, and a learned potential's thermal expansion", "program": "VASP 6.6.1, with our DFT code for the Born charges, the electronic permittivity and the expansion's effect on the gap; UPET 0.3.1 for the learned potentials; phonopy 4.13.0 to test the phonons; and our own scripts for the force constants, the longest polar waves, Fröhlich's estimate and the expansion", "known_error": "In our tests on tetrahedral group IV, III–V and II–VI semiconductors, 12 slopes near 300 K were typically 12% off measurement, mostly too gentle, and 15 zero-point shifts 40% off (most against the values in Miglio et al., arXiv:2011.12765), mostly too large in size, but other crystals may err far more: in LiH the method missed nearly all of the gap's measured fall from 0 to 300 K."}, "notes": ["Each shift, and each change of the cell, is from the static crystal, whose atoms are at rest. A band edge's shift is positive upward in energy. The edges' wave vectors are the ground state's, and a real or warm crystal may order its valleys otherwise. Excitons, spin–orbit coupling and the phonons' anharmonicity are left out.", "The thermal expansion is by the quasi-harmonic approximation to first order, in the learned potential PET-OMAD, on a structure that the potential relaxed and DFT didn't. Its strains are put on the cell that is given, and DFT gives their effect on the gap.", "Such potentials' expansions are typically 10 to 20% off measurement, and sometimes far more, and they often err on which axis expands more.", "The phonons were calculated in one supercell, of 64 atoms and with one wave vector for its electrons, and interpolated to a mesh of 22×14×14, with a correction for longer polar waves.", "The interpolation has the atoms' dipoles but not their quadrupoles, which overstates the piezoelectric coupling to sound, and can steepen the gap's fall by a few hundredths of a meV/K.", "With Te, spin–orbit coupling can change an edge and its shift.", "The vibrations are calculated without rVV10, in the cell that was relaxed with it.", "Fröhlich's binding, αħω, is what the field of the polar phonons alone would give a carrier at its band edge, and is only for comparison. Its mass is the square of the mean of √m over directions and over the edge's bands, a polar phonon's energy from the edge.", "The gap at 300 K is the ground state's gap without spin–orbit coupling plus the shift, so it has that gap's error.", "The remaining notes are on the crystal's structure and ground state.", "The gap in r²SCAN+rVV10 is typically 20 to 30% too narrow, by our tests.", "With spin–orbit coupling a gap in r²SCAN+rVV10 is usually too narrow, so it needn't be nearer the real one than the gap without."], "caution": "Some of these results are doubtful; see the notes after them.", "values": {"slope_at_300_K_meV_per_K": -0.63, "zero_point_shift_meV": -75, "shift_at_300_K_meV": -225, "change_from_0_to_300_K_meV": -150, "band_gap_at_300_K_in_r²SCAN+rVV10_eV": 1.79, "by_vibrations_at_a_fixed_lattice": {"slope_at_300_K_meV_per_K": -0.54, "zero_point_shift_meV": -59, "shift_at_300_K_meV": -192}, "by_thermal_expansion": {"slope_at_300_K_meV_per_K": -0.09, "zero_point_shift_meV": -16, "shift_at_300_K_meV": -33}, "valence_edge_at_a_fixed_lattice": {"at": "Γ", "slope_at_300_K_meV_per_K": 0.26, "zero_point_shift_meV": 34, "shift_at_300_K_meV": 97}, "conduction_edge_at_a_fixed_lattice": {"at": "Γ", "slope_at_300_K_meV_per_K": -0.28, "zero_point_shift_meV": -25, "shift_at_300_K_meV": -96}, "frohlich_coupling": {"hole": 0.97, "electron": 0.48}, "frohlich_binding_meV": {"hole": 25, "electron": 12}, "frohlich_mass_m_e": {"hole": 0.67, "electron": 0.17}, "mean_electronic_permittivity": 6.0, "mean_static_permittivity": 8.6, "mean_polar_phonon_meV": 25, "mean_phonon_meV": 16, "rms_displacement_along_one_axis_pm": {"Mg": {"0 K": 6.4, "300 K": 14.7}, "Cd": {"0 K": 4.9, "300 K": 15.8}, "Te": {"0 K": 4.4, "300 K": 13.6}}, "volume_change_in_a_learned_potential_percent": {"0 K": 0.42, "300 K": 0.8}, "axes_change_at_300_K_in_a_learned_potential_percent": {"a": 0.27, "b": 0.13, "c": 0.39}}, "structure": {"cell": {"a": 4.587, "b": 7.908, "c": 7.498}, "sites": [["Mg", "2a", 0, 0.0815, 0], ["Cd", "2a", 0, 0.4142, 0.4996], ["Te", "2a", 0, 0.0777, 0.372], ["Te", "2a", 0, 0.4134, 0.8768]], "relaxed_in": "r²SCAN+rVV10", "starting_structure": "a calculated one from the Alexandria database"}, "ground_state": {"method": "r²SCAN+rVV10", "program": "our DFT code", "energy_above_hull_meV_per_atom": 3, "band_gap_eV": 2.01, "band_gap_with_spin_orbit_eV": 1.79, "magnetic_order": "none"}, "notes_on_the_results": {"notes": ["A second learned potential, PET-MAD, gives its own expansion, likewise of a structure that it relaxed, which moves the gap by −19 meV at 0 K and −59 meV at 300 K, with a slope of −0.187 meV/K.", "Halving that mesh moves the shifts at 0 and 300 K by 10 and 4 meV, and the slope by 0.06 meV/K.", "A few long sound waves come out imaginary or next to zero from the interpolation, and the imaginary ones are left out.", "In VASP's runs for the vibrations, the gap between the wave vectors of the ground state's edges is 2.04 eV before any shift."]}, "run_times": {"this_property": ["Our DFT code, r²SCAN single point (8 atoms, 54 k-points): 21 s on 4 vCPUs (Intel Xeon).", "Our DFT code, r²SCAN DFPT permittivity and Born charges with their ground state (8 atoms, 54 k-points, further k-points of its own for the field's response): 40 s on 16 vCPUs (AMD EPYC).", "The learned potential PET-OMAD, relaxation, and quasi-harmonic phonons in supercells (8-atom unit cell): 90 s on 4 vCPUs (AMD EPYC).", "Our DFT code, r²SCAN+rVV10 single point, 7 runs (8 atoms, 144 k-points): 21 to 28 s each on 4 vCPUs (Intel Xeon), summing to 2.7 min.", "Our DFT code, r²SCAN+rVV10 single point with band energies, 7 runs (8 atoms, 45 k-points, bands at 47 k-points): 27 to 35 s each on 4 vCPUs (Intel Xeon), summing to 3.5 min.", "The learned potential PET-MAD, relaxation, and quasi-harmonic phonons in supercells (8-atom unit cell): 2.1 min on 4 vCPUs (AMD EPYC)."]}}